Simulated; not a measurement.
{"formula": "Cs4NaAu3", "space_group": "Pmm2", "property": "Bader charges", "method": {"name": "r²SCAN, with Bader's analysis of the density", "program": "our DFT code", "known_error": "In our tests on over 100 crystals, our DFT code's and VASP's mean charges of an element differed by 0.01 e in the median, and by about 0.3 e at most, in perchlorates, where our DFT code's match a calculation with all the electrons."}, "notes": ["Sites are numbered by element in the order of the structure's list, and are given only where an element's atoms differ by 0.05 e or more.", "A Bader charge is not an oxidation state: in a salt it's usually smaller, and in an alloy it also counts how the atoms share the space.", "Our own script averages the atoms' charges, and gives any maximum of the density on a bond between two like atoms of a non-metal or metalloid to those atoms.", "Electrons between the atoms, as in an electride, count as an atom's unless the density has a maximum there.", "The values leave out spin–orbit coupling."], "values": {"mean_charges_e": {"Cs": 0.65, "Na": 0.18, "Au": -0.92}, "charges_of_unlike_sites_e": {"Cs1": 0.68, "Cs2": 0.67, "Cs3": 0.73, "Cs4": 0.5, "Au1": -0.79, "Au2": -1.19, "Au3": -0.79}, "mean_basin_volumes_Å3": {"Cs": 46.6, "Na": 33.6, "Au": 46.8}}, "structure": {"cell": {"a": 5.14, "b": 5.19, "c": 13.53}, "sites": [["Cs", "1a", 0, 0, 0], ["Cs", "1b", 0, 0.5, 0.4461], ["Cs", "1c", 0.5, 0, 0.2499], ["Cs", "1d", 0.5, 0.5, 0.7777], ["Na", "1a", 0, 0, 0.6497], ["Au", "1b", 0, 0.5, 0.1789], ["Au", "1c", 0.5, 0, 0.539], ["Au", "1d", 0.5, 0.5, 0.0653]], "relaxed_in": "r²SCAN", "starting_structure": "a calculated one from the Alexandria database"}, "ground_state": {"method": "r²SCAN", "program": "our DFT code", "energy_above_hull_meV_per_atom": 43, "magnetic_order": "none"}, "run_times": {"this_property": ["Our DFT code, r²SCAN single point with Bader charges (8 atoms, 240 k-points): 53 s on 4 vCPUs (Intel Xeon)."]}}